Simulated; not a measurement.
{"formula": "CaRuO3", "space_group": "P6_322", "property": "magnetocrystalline anisotropy and orbital moments", "method": {"name": "r²SCAN with spin–orbit coupling, by second variation with a local stand-in for r²SCAN's exchange–correlation kernel in the spins' response", "program": "dft", "known_error": "On 20 ferromagnetic metals in our tests, given their measured structures and orders, it had the measured easy direction for 15 and the anisotropy constant within a factor of two for 10, but another order can reverse its sign."}, "notes": ["These values belong to the calculated collinear order, which may well not be the real one, and another order would have others.", "The finest k-mesh has 1,280 points, with 149 empty bands and a smearing of 0.1 eV.", "The remaining notes are on the crystal's structure and ground state.", "Without a U, r²SCAN can turn an insulating oxide or halide with moments into a metal.", "r²SCAN can give a metal moments that are too large, or that the real one lacks, and can choose the wrong order."], "caution": "The crystal's structure or ground state is in some doubt; see the notes after the results.", "structure": {"cell": {"a": 5.505, "c": 5.085}, "sites": [["Ca", "2c", "1/3", "2/3", 0.25], ["Ru", "2b", 0, 0, 0.25], ["O", "6g", 0.7191, 0, 0]], "relaxed_in": "r²SCAN", "starting_structure": "a calculated one from the Open Quantum Materials Database"}, "values": {"anisotropy_constant_MJ_per_m3": null}, "ground_state": {"method": "r²SCAN", "program": "dft", "energy_above_hull_meV_per_atom": 66, "magnetic_order": "antiferromagnetic", "kind_of_order_is_decided_in_this_method": false}, "notes_on_the_results": {"notes": ["None of the figures below is given as a value, since it is an oxide or a halide that comes out as a metal, which is often false and then spoils the anisotropy.", "Spin–orbit coupling is added to the collinear state by second variation. In r²SCAN the spin moments within atomic spheres are Ru ±0.73, O ±0.12 μB.", "The spins come out lying in the plane at right angles to c. Along c they cost 3.61 meV per magnetic atom more, so K = −8.66 MJ/m³, to within about 1.08 from the k-points and their smearing. The order has less symmetry than the crystal, and this is for the domain whose spins are reversed by the shortest step along [110] and kept by that along a.", "Orbital moments within atomic spheres, in second variation, with the spins along c and then along a, and positive where parallel to the atom's spin: Ru 0.043 and −0.007; O 0.007 and 0.003 μB.", "In the calculated order, spins are parallel out to 5.09 Å, and opposed in 2/3 of the Ru–Ru pairs at 5.50 Å and in 2/3 at 6.06 Å. The real crystal's pattern can be another.", "The remaining notes are on the crystal's structure and ground state.", "The crystal lies 66 meV per atom above another structure of this formula, a measured one (COD 1533864) in space group Pnma.", "The magnetic order is undecided, since the lowest states are too close to rank with confidence.", "The ground state leaves out spin–orbit coupling, which is strong on Ru, and can change or remove the moments, and with them the order and any gap."]}, "run_times": {"this_property": ["r²SCAN single point with force-theorem magnetic anisotropy, 2 runs (20 atoms, 160 k-points, spin-polarised): 1.7 min and 8.9 min (1,280-point k-mesh for the non-self-consistent bands) on 16 vCPUs (AMD EPYC).", "pymatgen, Ewald sums of magnetic dipoles: 1 s on 4 vCPUs (Intel Xeon).", "Together these used 2.8 vCPU-hours."]}}